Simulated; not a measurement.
{"formula": "CuGe2As3", "space_group": "Cc", "property": "surface energy and work function", "of": {"face": "(0 1 0)", "termination": "CuGeAs2, with Ge2As2 at 2.01 Å beneath it as cut"}, "method": {"name": "r²SCAN on a slab", "program": "dft", "known_error": "In our r²SCAN tests, work functions were 0.2 eV too low on average and up to 0.7 (37 faces of 16 crystals), and five elements' mean surface energies within 21% of measurement; compounds' are untested."}, "notes": ["The surface stress is rough: in our test on one face of a metal, it went from 0.8 to 1.9 N/m with the mesh and the thickness.", "The cut breaks 4.5 Cu–As (2.36 Å) and 4.5 Ge–As (2.48 Å) bonds per nm², for the two new faces together.", "The slab is bare and stoichiometric. A learned potential (PET-OMat) chose its cut and starting positions, from which r²SCAN relaxed it. A reconstruction may have been missed, and no other thickness was tried."], "values": {"surface_energy_J_per_m2": 0.72, "work_function_eV": 4.77, "tensile_surface_stress_averaged_over_directions_N_per_m": -0.1, "outer_atoms_move_out_from_slab_middle_A": {"Ge": -0.49, "Cu": -0.48, "As": 0.09}}, "structure": {"cell": {"a": 6.841, "b": 11.891, "c": 6.861, "beta": 109.19}, "sites": [["Cu", "4a", 0, 0.0835, 0], ["Ge", "4a", 0.0003, 0.2486, 0.509], ["Ge", "4a", 0.0206, 0.4179, 0.0104], ["As", "4a", 0.3654, 0.0818, 0.128], ["As", "4a", 0.3848, 0.254, 0.6248], ["As", "4a", 0.3942, 0.4224, 0.1394]], "relaxed_in": "r²SCAN", "starting_structure": "a calculated one from the Alexandria database", "slab": {"atoms": 24, "thickness_A": 11.9, "surface_cell": {"a": 6.84, "b": 6.86, "gamma": 70.8}}}, "ground_state": {"method": "r²SCAN", "program": "dft", "energy_above_hull_meV_per_atom": 0, "magnetic_order": "none"}, "run_times": {"this_property": ["The learned potential PET-OMat, first guess at the structure, which DFT may not use (12 atoms): 8 s on 4 vCPUs (AMD EPYC).", "The learned potential PET-OMat, screening and relaxations of candidate slabs, 3 runs (at most 112 atoms): from 28 s (1 face) to 4.2 min (15 faces) on 16 vCPUs, summing to 5.5 min.", "r²SCAN relaxation in a fixed cell (24 atoms, 36 k-points, cell with vacuum, 8 steps): 7 s on one H100 GPU.", "r²SCAN relaxation in a fixed cell (24 atoms, 36 k-points, cell with vacuum, 6 steps): 7.3 min on 4 vCPUs (Intel Xeon Platinum 8488C).", "r²SCAN single point (24 atoms, 64 k-points, cell with vacuum): 53 s on 16 vCPUs (AMD EPYC).", "r²SCAN single point, 3 runs: from 2.3 min (12 atoms, 704 k-points) to 8.0 min (24 atoms, 64 k-points, cell with vacuum) on 4 vCPUs (Intel Xeon), summing to 16 min.", "r²SCAN relaxation in a fixed cell, 2 runs (cell with vacuum): 2.4 min (24 atoms, 36 k-points, 9 steps) and 5.0 min (48 atoms, 18 k-points, 6 steps) on 16 vCPUs (Intel Xeon).", "r²SCAN single point, 4 runs: from 82 s (12 atoms, 768 k-points) to 2.8 min (24 atoms, 384 k-points) on 16 vCPUs (Intel Xeon), summing to 8.5 min.", "Together these used 7.5 vCPU-hours and 7 s of an H100.", "These runs were for 4 cuts of its faces together."]}}